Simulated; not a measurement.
{"formula": "PmZnSbO", "space_group": "P4/nmm", "property": "band gap", "method": {"name": "HSE06, without phonons or spin–orbit coupling, but for the values that name the coupling", "program": "our DFT code", "known_error": "In our tests on six semiconductors with 4f electrons in the core, HSE06's gap was narrower than the measured one, mostly an edge of absorption, by 0.35 eV on average and by up to 0.6."}, "notes": ["HSE06's band edges were sought on its k-mesh, at points where the ground state's bands lie at or near their edges, and where its own levels pointed to a narrower gap. So a place that symmetry doesn't fix is usually taken from those bands, and is only rough.", "Real 4f levels can lie within the gap, and absorb light below it.", "Coordinates of k are in the reciprocal axes of the conventional cell.", "The remaining notes are on the crystal's structure and ground state.", "Pm is calculated as trivalent, with its 4f electrons held in the core, so their moment and levels are left out. Its PAW file is pslibrary's, regenerated with an added f projector that was set by agreement with VASP.", "The ground state's values with spin–orbit coupling are our DFT code's without it, plus the changes that VASP finds in r²SCAN, since our DFT code can't add it with our PAW files that hold 4f electrons in the core."], "caution": "The crystal's structure or ground state is in some doubt; see the notes after the results.", "structure": {"origin_choice": 2, "cell": {"a": 4.148, "c": 9.533}, "sites": [["Pm", "2c", 0.25, 0.25, 0.3844], ["Zn", "2a", 0.75, 0.25, 0], ["Sb", "2c", 0.25, 0.25, 0.8175], ["O", "2b", 0.75, 0.25, 0.5]], "relaxed_in": "r²SCAN", "starting_structure": "a guess, made by putting other elements into another crystal's structure, and relaxing or resizing it with learned potentials"}, "values": {"band_gap_eV": 0.88, "gap_type": "indirect, but nearly direct", "valence_top_at": "near k = (0.14, 0, 0)", "conduction_bottom_at": "Γ", "least_direct_gap_eV": 0.9, "least_direct_gap_at": "Γ", "band_gap_with_spin_orbit_eV": 0.67, "least_direct_gap_with_spin_orbit_eV": 0.69}, "ground_state": {"method": "r²SCAN", "program": "our DFT code", "energy_above_hull_meV_per_atom": 0, "band_gap_eV": 0.52, "band_gap_with_spin_orbit_eV": 0.31, "magnetic_order_without_4f_moments": "none"}, "notes_on_the_results": {"notes": ["At their nearest, the two edges' k-points lie 0.22 Å⁻¹ apart.", "The gap with spin–orbit coupling is HSE06's, less the 0.21 eV that the coupling takes from the gap in VASP's r²SCAN on this structure. That is only an estimate, and may be too wide, since VASP's band edges weren't searched for. The least direct gap with it is estimated in the same way. The coupling can't be added in our DFT code, since our PAW files with 4f electrons in the core are only scalar-relativistic.", "The remaining notes are on the crystal's structure and ground state.", "The ground state's band edges weren't searched for again with spin–orbit coupling, so its gap with that may be too wide."]}, "run_times": {"this_property": ["Our DFT code, HSE06 single point with band energies, 2 runs (8 atoms, 147 k-points): 67 s (bands at 1 k-point) and 1.9 min (bands at 4 k-points) on 16 vCPUs (Intel Xeon)."]}}